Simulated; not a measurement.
{"formula": "BaPd5Sn3", "space_group": "Cmcm", "property": "Bader charges", "method": {"name": "r²SCAN, with Bader's analysis of the density", "program": "our DFT code", "known_error": "In our tests on over 100 crystals, our DFT code's and VASP's mean charges of an element differed by 0.01 e in the median, and by about 0.3 e at most, in perchlorates, where our DFT code's match a calculation with all the electrons."}, "notes": ["Sites are numbered by element in the order of the structure's list, and are given only where an element's atoms differ by 0.05 e or more.", "A Bader charge is not an oxidation state: in a salt it's usually smaller, and in an alloy it also counts how the atoms share the space.", "Our own script averages the atoms' charges, and gives any maximum of the density on a bond between two like atoms of a non-metal or metalloid to those atoms.", "Electrons between the atoms, as in an electride, count as an atom's unless the density has a maximum there.", "The values leave out spin–orbit coupling."], "structure": {"cell": {"a": 4.184, "b": 13.773, "c": 13.538}, "sites": [["Ba", "4c", 0, 0.1647, 0.25], ["Pd", "4a", 0, 0, 0], ["Pd", "8f", 0, 0.1924, 0.5702], ["Pd", "8f", 0, 0.4552, 0.1443], ["Sn", "4c", 0, 0.8937, 0.25], ["Sn", "8f", 0, 0.3778, 0.5372]], "relaxed_in": "r²SCAN", "starting_structure": "a calculated one from the Alexandria database"}, "values": {"mean_charges_e": {"Ba": 1.32, "Pd": -0.53, "Sn": 0.44}, "charges_of_unlike_sites_e": {"Pd1": -0.43, "Pd2": -0.56, "Pd3": -0.55, "Sn1": 0.4, "Sn2": 0.46}, "mean_basin_volumes_Å3": {"Ba": 28.1, "Pd": 20.8, "Sn": 21.0}}, "ground_state": {"method": "r²SCAN", "program": "our DFT code", "energy_above_hull_meV_per_atom": 1, "magnetic_order": "none"}, "run_times": {"this_property": ["Our DFT code, r²SCAN single point with Bader charges (18 atoms, 240 k-points): 30 s on 16 vCPUs (AMD EPYC)."]}}